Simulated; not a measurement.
{"step": "Ti(N(CH3)2)2Cl2* + H* → Ti(N(CH3)2)Cl2* + HN(CH3)2*", "face": "C49-TiSi₂(021)", "about": "Part of a network of reactions for the thermal atomic layer deposition of TiSi2 on itself. The slab was cut from the crystal at rev-vdW-DF2's lattice (a = 3.537, b = 13.585, c = 3.572 Å), and is 8.6 Å thick, with its lowest 56% of atoms held and Si outermost. In rev-vdW-DF2 it had the lowest surface energy, by only 0.1%, of 34 endings of 9 low-index faces that aren't polar, each in its smallest cell, at chemical potentials midway between those of the film's equilibria with its two neighbouring solids. In rev-vdW-DF2's tests of this slab with Cl, CO and an adatom, a finer k-mesh than the energies' moved an energy of adsorption by up to 0.010 eV (0.7%), a wider cell (where the site was the same) by 0.01 eV (0.8%), and more held layers by 0.04 eV (3.3%), where the percentages are of those energies' mean size. By rev-vdW-DF2's static energies this ending would take up more Si even at the film's Si-poor limit, so a lone fragment here binds to a face that would probably be partly covered. The solid TiSi2 of a cycle's reactions is the usual form, against which this one's static energy is -0.015 eV an atom in rev-vdW-DF2. The film is taken to be this form of the crystal, though it may grow in another, or be amorphous.", "method": "Plane-wave PAW DFT in our DFT code. rev-vdW-DF2 made the structures and vibrations, from starts that learned potentials proposed, and r²SCAN+rVV10, optB88-vdW and RPBE are single points on those structures. optB88-vdW is close kin to rev-vdW-DF2, so their agreement shows little, and RPBE has no dispersion, so it binds large fragments too weakly. A star marks what is adsorbed. Each fragment is alone in its cell on a clean face, where a film that grows is crowded and rough. Energies are electronic, with no zero-point energy unless they say so. The slab is Ti30Si60, with its lowest 50 atoms held, in a cell of 1.36 nm² by 25 Å, with a dipole correction. Its k-mesh is 2×2 shifted for structures and 3×3 for energies, which are extrapolated from a Gaussian smearing of 0.2 eV. Each energy had a search for lower electronic states. rev-vdW-DF2's also tested for a magnet, and the other methods have spin only where it found one. Wavenumbers are with the slab held still, so by the reduced mass the stretch of a bond to one of its atoms is too low, by up to about half where that atom is much the lighter. Reactants and products are each at their lowest found, and apart, from runs that aren't among those timed here. For a metal complex that any cycle doses, a whole silane, H2, O2, O3 and N2O, that is only among the forms in which it lands from the gas. Atoms count as bonded within 1.22 times the sum of their covalent radii plus 0.1 Å, and hollows of different stacking aren't told apart.", "search": "The learned potential PET-MAD began 18 scans and 40 guesses with the bonds half made, and refined the lowest, which it also tried at 24 other places. Another learned potential climbed from 32 copies of the lowest tops. DFT tried 2 of the lowest paths, and a lower one may exist. Moves between sites and conformers are taken to be faster than the step. One calculator jumped between all these structures, which is the likely cause of any warning on its trajectory's energy.", "known_errors": ["Against 15 barriers of small molecules on Ru, Rh, Ir and NiAl, derived from measurements (three are those of functionals that match molecular beams, one of them RPBE), the mean absolute error was 0.41 eV (46% of the mean size) in rev-vdW-DF2, 0.50 (55%) in r²SCAN+rVV10, 0.35 (39%) in optB88-vdW and 0.16 (18%) in RPBE. On average rev-vdW-DF2 put the 7 from the gas 0.56 eV (77%) too low, the 5 splittings on the surface 0.29 eV (31%) too low and the 3 recombinations 0.28 eV (22%) too high. In rev-vdW-DF2, 29 differences between them of over 0.2 eV (0.87 on average) were 58% off, and 86% had the right sign. So rev-vdW-DF2 missed our pass mark (0.2 eV and 25%, with differences under 50% off and 85% right in sign). RPBE met it. Trends between faces are barely tested. No measured case had a halogen, a precursor or a large ligand, or was on Mo or a silicide.", "In all 26 whole reactions that were checked against tabulated enthalpies (of metal halides, carbonyls and RuO₄), all four methods put the way from the gaseous precursor to the film too far uphill, by a mean 1.6 to 1.9 eV a molecule (47% to 57% of the mean size). Their spread doesn't show this error, and how it's shared among the steps is unknown.", "A random 162 steps were searched again on PET-MAD alone, about three times as hard and from another seed. In rev-vdW-DF2 its top was over 0.1 eV lower (about 14% of a typical barrier) in 24, and that much higher in 11. Only 10 of the lower ones were converged saddles that lead to the products, and those were at most 0.5 eV lower.", "As a test of the program alone, VASP made r²SCAN+rVV10 single points on the same structures for 1099 steps of smaller fragments without spin. Its barriers differed from our DFT code's by a mean 0.004 eV (0.6% of their mean size), and by at most 0.03."], "outcome": "The top is a saddle that was converged on DFT's forces, with a negative curvature along its mode. DFT relaxations from its two sides gave the structures before and after it. Those could stop at 0.05 eV/Å, so either may be a shelf and no true minimum.", "top_above_the_reactants_eV": {"rev-vdW-DF2": 1.79, "r²SCAN+rVV10": 1.97, "optB88-vdW": 1.81, "RPBE": 1.92, "range": "0.18 eV, 10% of their mean size (0.18 eV without RPBE)"}, "reaction_energy_eV": {"rev-vdW-DF2": 0.16, "r²SCAN+rVV10": 0.21, "optB88-vdW": 0.11, "RPBE": -0.42, "range": "0.63 eV, 280% of their mean size (0.10 eV without RPBE)", "signs": "differ, but only by RPBE's"}, "rates": {"about": "By transition-state theory, at kT/h over the highest in free energy of the top and the two sides, with no tunnelling, diffusion or count of equivalent paths. Where two fragments meet, a constant is per site, and is to be multiplied by both coverages. The adsorbate's atoms vibrate harmonically on a rigid slab, with imaginary modes and those under 50 cm⁻¹ raised to that, which understates the entropy of what is loosely bound.", "°C": [200, 300, 400], "forward": {"rev-vdW-DF2_zero_point_change_to_the_top_eV": -0.04, "rev-vdW-DF2_prefactor_over_the_top_at_300_°C_per_s": "1.4e+13", "log10_rate_constant_per_s": {"rev-vdW-DF2": [-5.6, -2.3, 0.1], "r²SCAN+rVV10": [-7.5, -3.8, -1.3], "optB88-vdW": [-5.7, -2.4, 0.0], "RPBE": [-7.0, -3.4, -0.9], "range": [1.9, 1.5, 1.4], "range_without_RPBE": [1.9, 1.5, 1.4]}}, "backward": {"rev-vdW-DF2_zero_point_change_to_the_top_eV": -0.19, "rev-vdW-DF2_prefactor_over_the_top_at_300_°C_per_s": "3.0e+11", "log10_rate_constant_per_s": {"rev-vdW-DF2": [-3.9, -1.2, 0.7], "r²SCAN+rVV10": [-5.3, -2.3, -0.2], "optB88-vdW": [-4.5, -1.7, 0.3], "RPBE": [-11.4, -7.4, -4.6], "range": [7.5, 6.2, 5.3], "range_without_RPBE": [1.4, 1.1, 0.9]}}}, "in_rev-vdW-DF2": {"apart": {"Ti(N(CH3)2)2Cl2*": "Ti to 2 Si and 1 Ti; N to 1 Si (×2); Cl to 1 Si and 1 Ti", "H*": "H to 1 Si", "Ti(N(CH3)2)Cl2*": "Ti to 2 Si; N to 1 Si", "HN(CH3)2*": "N to 1 Si"}, "along_the_path": {"before": {"eV_against_the_top_on_the_structures_mesh": -1.78, "parting_Ti1–N15_Å": 2.26, "forming_N15–H22_Å": 2.49, "bonded": "Ti to 2 Si and 2 Ti; N to 1 Si (×2); Cl to 1 Si and 1 Ti; H to 1 Ti"}, "top": {"eV_against_the_top_on_the_structures_mesh": 0.0, "parting_Ti1–N15_Å": 3.01, "forming_N15–H22_Å": 1.31, "bonded": "Ti to 1 Si and 1 Ti; N to 1 Si (×2); Cl to 1 Ti"}, "after": {"eV_against_the_top_on_the_structures_mesh": -0.71, "parting_Ti1–N15_Å": 3.53, "forming_N15–H22_Å": 1.03, "bonded": "Ti to 2 Si and 2 Ti; N to 1 Si (×2); Cl to 1 Si and 1 Ti"}}, "at_the_top": {"bonds_to_the_slab_Å": {"Ti1–Si(s)": [2.53], "Ti1–Ti(s)": [3.0], "N6–Si(s)": [1.91], "N15–Si(s)": [1.91], "Cl21–Ti(s)": [2.74]}, "own_bonds_Å": {"Ti1–N6": 2.09, "C2–N6": 1.48, "N6–C7": 1.48, "C11–N15": 1.47, "N15–C16": 1.48, "Ti1–Cl20": 2.26, "Ti1–Cl21": 2.27, "Ti1–H22": 1.99, "N15–H22": 1.31}, "bader_charge_e": -0.98, "bader_charges_e": {"Ti1": 1.46, "C2": 0.29, "N6": -1.35, "C7": 0.29, "C11": 0.28, "N15": -1.24, "C16": 0.28, "Cl20": -0.62, "Cl21": -0.64}, "work_function_eV": {"clean": 4.95, "with_it": 4.24}, "d_band_centre_of_the_bonded_atoms_when_clean_eV": 1.01, "largest_move_of_a_slab_atom_Å": 0.4, "wavenumbers_cm-1": "1280i 36 71 79 87 103 112 120 133 158 160 163 171 201 238 238 244 255 259 266 280 304 346 386 412 430 494 501 858 885 937 1007 1009 1062 1066 1095 1113 1118 1143 1198 1201 1351 1377 1379 1403 1404 1413 1414 1419 1423 1432 1434 1439 1442 2898 2905 2907 2922 2967 2978 2984 2996 3015 3020 3025 3027", "structure_Å": "Ti1 0.00 0.00 1.80; C2 2.47 1.69 2.47; H3 3.01 0.84 2.02; H4 2.44 1.55 3.56; H5 3.03 2.61 2.22; N6 1.09 1.78 1.94; C7 0.39 2.89 2.62; H8 0.94 3.83 2.45; H9 -0.63 3.00 2.24; H10 0.35 2.68 3.71; C11 0.32 -3.76 2.16; H12 1.29 -3.61 1.69; H13 0.38 -3.47 3.22; H14 0.03 -4.82 2.08; N15 -0.69 -2.91 1.49; C16 -1.93 -2.83 2.30; H17 -2.66 -2.17 1.81; H18 -2.37 -3.84 2.38; H19 -1.68 -2.46 3.30; Cl20 0.76 -0.85 3.75; Cl21 -2.17 0.67 1.70; H22 -0.07 -1.84 1.06; Ti(s) 0.93 -0.93 -0.90; Si(s) 0.89 1.61 0.05; Si(s) -0.95 -3.26 -0.37; Ti(s) -1.68 1.28 -0.92"}}, "run_times": ["a search for a fragment's poses with the learned potential PET-MAD (111 atoms): 1,266 s on 16 vCPUs (AMD EPYC).", "a search for a step's saddles with the learned potential PET-MAD (112 atoms): 3,554 s on 16 vCPUs (AMD EPYC).", "rev-vdW-DF2 search for a saddle and its ends in our DFT code, with the learned potential PET-MAD choosing the steps (112 atoms): 715 s on 16 vCPUs (AMD EPYC).", "rev-vdW-DF2 relaxation of a slab in our DFT code (90 atoms): 52 s on 16 vCPUs (Intel Xeon).", "rev-vdW-DF2 single point on a slab in our DFT code, with a search for lower electronic states, 3 runs (90 to 112 atoms): 31 to 283 s each on 16 vCPUs (AMD EPYC, Intel Xeon).", "r²SCAN+rVV10 single point on a slab in our DFT code, with a search for lower electronic states, 2 runs (90 to 112 atoms): 119 to 217 s each on 16 vCPUs (AMD EPYC).", "optB88-vdW single point on a slab in our DFT code, with a search for lower electronic states, 2 runs (90 to 112 atoms): 33 to 60 s each on 16 vCPUs (AMD EPYC).", "RPBE single point on a slab in our DFT code, with a search for lower electronic states, 2 runs (90 to 112 atoms): 44 to 232 s each on 16 vCPUs (AMD EPYC, Intel Xeon).", "searches for saddles and their ends with a learned potential, and not DFT (112 atoms): 30 s on one shared H100.", "rev-vdW-DF2 force constants of an adsorbate by finite differences in our DFT code, 4 runs (112 atoms): 735 to 1,085 s each on 16 vCPUs (AMD EPYC, Intel Xeon)."]}